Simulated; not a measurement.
{"formula": "Bi2O3", "space_group": "P-42_1c", "property": "electric field gradients and quadrupole couplings", "method": {"name": "r²SCAN", "program": "dft", "known_error": "In our tests on 74 crystals, 83 quadrupole couplings of various elements lay typically 10% from the measured ones, and within 25% four times in five, though small ones can be far off."}, "notes": ["The gradients are for atoms at rest. Vzz is the tensor's principal value of largest size. A coupling is the size of eQVzz/h, for the isotope's tabulated quadrupole moment Q (Stone, IAEA, INDC(NDS)-0833, 2021, and for Bi arXiv:2503.19488). A site's number counts its element's sites in the structure's order. The gradients are calculated with harder PAW data than usual, which can change the gradients at elements other than Bi by about a tenth.", "Spin–orbit coupling is left out, which can move the gradients at and beside Bi. In our tests it moved some heavy elements' by next to nothing, and Bi's in Bi₂Se₃ by over half.", "The remaining notes are on the crystal's structure and ground state.", "A real form can lie above another if it is made at high pressure or temperature. DFT can also misrank two forms, as r²SCAN puts rutile above anatase, and hcp Co above bcc.", "With spin–orbit coupling a gap in r²SCAN is usually too narrow, so it needn't be nearer the real one than the gap without."], "caution": "Some of these results are doubtful; see the notes after them.", "structure": {"cell": {"a": 7.853, "c": 5.633}, "sites": [["Bi", "8e", 0.0272, 0.2586, 0.2427], ["O", "4d", 0, 0.5, 0.4013], ["O", "8e", 0.1789, 0.2114, 0.5474]], "relaxed_in": "r²SCAN", "starting_structure": "a measured one from the Crystallography Open Database"}, "values": {"sites": {"Bi": {"Vzz_1e21_V_per_m2": -56.0, "asymmetry": 0.16, "Vzz_axis": "at 37° to its shortest bond (to O)", "isotope": "209Bi", "quadrupole_coupling_size_MHz": 571, "highest_NQR_line_MHz": 95.1}, "O1": {"Vzz_1e21_V_per_m2": 8.32, "asymmetry": 0.41, "isotope": "17O", "quadrupole_coupling_size_MHz": 5.15, "highest_NQR_line_MHz": 1.5}, "O2": {"Vzz_1e21_V_per_m2": 6.09, "asymmetry": 0.9, "isotope": "17O", "quadrupole_coupling_size_MHz": 3.77, "highest_NQR_line_MHz": 1.01}}}, "ground_state": {"method": "r²SCAN", "program": "dft", "energy_above_hull_meV_per_atom": 8, "magnetic_order": "none"}, "notes_on_the_results": {"notes": ["By Löwdin's projections, Bi's p orbital along the axis of Vzz holds 0.70 electrons, and the two across it 0.53 each on average. These counts move charge from anions to cations, so they compare only between sites with like neighbours, and to about 0.03 electron. So small an imbalance says little about the gradient.", "Where the asymmetry is near 1, Vzz's sign and axis say little.", "The remaining notes are on the crystal's structure and ground state.", "The crystal lies 8 meV per atom above another structure of this formula, a measured one (COD 1526458) in space group P2_1/c.", "Without spin–orbit coupling, a wide gap in r²SCAN of an oxide of Bi is typically within about 10% of the measured edge of absorption."]}, "run_times": {"this_property": ["r²SCAN single point with electric field gradients (20 atoms, 175 k-points, 800 eV cutoff): 1.8 min on 4 vCPUs (Intel Xeon).", "r²SCAN single point (20 atoms, 175 k-points): 67 s on 4 vCPUs (Intel Xeon).", "Together these used 12 vCPU-minutes."]}}